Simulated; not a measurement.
{"material": "Bi(0001) on Ni₂B(112) (CuAl₂ structure)", "family": "metal films on borides", "design": {"metal": "Bi(0001)", "substrate": "Ni2B(112)"}, "interface": "Bi(0001) on Ni₂B(112) (CuAl₂ structure)", "metal_structure": "α-arsenic", "model": "A clean film on a clean face, at 0 K. It is strained to a common cell with at least six of its atoms to a layer, and never to a smaller one or a multiple of that, even where the two lattices match, so it usually meets the face at many different sites. The work of adhesion is the work to part them, or twice the metal's surface energy if that is less. The contact angle follows from it by the Young–Dupré equation.", "method": "r²SCAN+rVV10 with PAW at 450 eV, in the DFT code. The learned potential PET-MAD searched for the face's reconstruction and the film's placing, and DFT relaxed the lowest that it found, with the ceramic's lower half held and the film's outer layers rigid. There is no dipole correction. Each material's crystal and surface energy, and an insulator's band edges, were calculated once beforehand, and aren't among this design's timed runs.", "check_against_measurements": {"summary": "The work of adhesion was compared with published wetting, mostly read at second hand (Samsonov 1973, Passerone 2006 and 2007, and others). Nearly all is of liquid drops, whose works were divided by 0.78, the median ratio of the liquids' measured tensions to the calculated surface energies. On 18 pairs, changes were 1.21 J/m² off, against 1.36 for predicting none. All 18 were calculated to wet fully, though 13 were measured at over 90°, perhaps on oxidised faces. Each value is then twice the metal's surface energy, whatever the substrate. With one disputed pair, Cu on TiB₂, the method is no better than predicting no change. The height is unchecked. Those pairs are all on TiB₂, ZrB₂ and HfB₂, so the other borides are unchecked, as are films of Sb, Bi and compounds.", "properties": {"work of adhesion": {"bar": "missed, with an error in a change of 1.21 J/m² where at most 0.45 was allowed, and 55% of signs right where 80% were needed", "least_change_taken_as_resolved": "1.3 J/m²"}}}, "warnings": ["There is no spin–orbit coupling, which weakens the bonds of metallic bismuth, and lowers the conduction edge of a compound of lead or bismuth."], "caution": "Some of these results are doubtful; see the notes after them.", "work_of_adhesion_J_per_m2": 0.62, "work_to_part_J_per_m2": 1.67, "work_to_part_before_sides_relax_J_per_m2": 2.63, "work_to_part_by_PET_MAD_J_per_m2": 1.3, "given_back_as_sides_relax_J_per_m2": {"film": 0.82, "ceramic": 0.14}, "contact_angle_degrees": 0, "metal_surface_energy_J_per_m2": 0.31, "ceramic_surface_energy_mean_of_both_faces_J_per_m2": 2.88, "first_layer_above_highest_ceramic_atom_angstrom": 1.32, "first_layer_to_nearest_ceramic_atom": {"Bi–Ni": {"least_angstrom": 2.6, "mean_angstrom": 2.69, "film_atoms": 8, "film_atoms_near_the_least": 8, "near_means_within_angstrom": 0.35}, "Bi–B": {"least_angstrom": 2.47, "mean_angstrom": 2.68, "film_atoms": 8, "film_atoms_near_the_least": 7, "near_means_within_angstrom": 0.35}}, "in_the_top_angstrom_of_a_cell_of_the_bare_face": "3 Ni and 2 B", "area_angstrom2": 141.3, "film_principal_strains": [0.0686, -0.066], "angle_as_laid_between_film_shortest_in_plane_bond_and_face_shortest_repeat_degrees": 23.2, "k_mesh": [3, 2, 1], "crystals": ["Ni₂B is indexed in I4/mcm, with a = 4.919 Å, c = 4.199 Å, as DFT relaxed it. It started from the Crystallography Open Database's entry 1511265, which PET-MAD relaxed first.", "Bi is indexed in R-3m, with a = 4.521 Å, c = 12.034 Å, as DFT relaxed it. It started from the Crystallography Open Database's entry 9009658, which PET-MAD relaxed first."], "structure_relaxed_by_PET_MAD": {"cell_angstrom": [[-6.957, 4.063, 0.0], [-6.957, -16.251, 0.0], [0.0, 0.0, 31.01]], "elements": ["Ni", "Ni", "Ni", "Ni", "Ni", "Ni", "Ni", "Ni", "Ni", "Ni", "B", "B", "B", "B", "B", "Ni", "Ni", "Ni", "Ni", "Ni", "B", "B", "B", "B", "B", "Ni", "Ni", "Ni", "Ni", "Ni", "Ni", "Ni", "Ni", "Ni", "Ni", "Ni", "Ni", "Ni", "Ni", "Ni", "Ni", "Ni", "Ni", "Ni", "Ni", "B", "B", "B", "B", "B", "B", "B", "B", "B", "B", "Ni", "Ni", "Ni", "Ni", "Ni", "Ni", "Ni", "Ni", "Ni", "Ni", "Ni", "Ni", "Ni", "Ni", "Ni", "Ni", "Ni", "Ni", "Ni", "Ni", "B", "B", "B", "B", "B", "B", "B", "B", "B", "B", "Ni", "Ni", "Ni", "Ni", "Ni", "Ni", "Ni", "Ni", "Ni", "Ni", "Ni", "Ni", "Ni", "Ni", "Ni", "Ni", "Ni", "Ni", "Ni", "Ni", "B", "B", "B", "B", "B", "B", "B", "B", "B", "B", "Ni", "Ni", "Ni", "Ni", "Ni", "Ni", "Ni", "Ni", "Ni", "Ni", "Ni", "Ni", "Ni", "Ni", "Ni", "B", "B", "B", "B", "B", "Ni", "Ni", "Ni", "Ni", "Ni", "B", "B", "B", "B", "B", "Ni", "Ni", "Ni", "Ni", "Ni", "Bi", "Bi", "Bi", "Bi", "Bi", "Bi", "Bi", "Bi", "Bi", "Bi", "Bi", "Bi", "Bi", "Bi", "Bi", "Bi", "Bi", "Bi", "Bi", "Bi", "Bi", "Bi", "Bi", "Bi", "Bi", "Bi", "Bi", "Bi", "Bi", "Bi", "Bi", "Bi", "Bi", "Bi", "Bi", "Bi", "Bi", "Bi", "Bi", "Bi", "Bi", "Bi", "Bi", "Bi", "Bi", "Bi", "Bi", "Bi"], "positions_angstrom": [[-8.696, -11.503, 5.5], [-8.696, -7.44, 5.5], [-8.696, -3.377, 5.5], [-1.74, 0.686, 5.5], [-1.74, -3.377, 5.5], [-10.957, -8.563, 6.013], [-4.0, -8.563, 6.013], [-4.0, -4.5, 6.013], [-10.957, -12.626, 6.013], [-4.0, -0.437, 6.013], [-10.349, -10.548, 6.047], [-10.349, -6.485, 6.047], [-3.392, -6.485, 6.047], [-3.392, 1.641, 6.047], [-3.392, -2.422, 6.047], [-6.436, -12.626, 6.013], [-6.436, -8.563, 6.013], [-6.436, -4.5, 6.013], [-6.436, 3.626, 6.013], [-6.436, -0.437, 6.013], [-7.044, -10.548, 6.047], [-7.044, -6.485, 6.047], [-7.044, -2.422, 6.047], [-7.044, -14.61, 6.047], [-7.044, 1.641, 6.047], [-8.696, -9.461, 6.594], [-8.696, -5.398, 6.594], [-8.696, -1.335, 6.594], [-8.696, -13.524, 6.594], [-1.74, -1.335, 6.594], [-12.175, -10.55, 6.922], [-5.218, -10.55, 6.922], [-5.218, -6.487, 6.922], [-5.218, 1.639, 6.922], [-5.218, -2.424, 6.922], [-7.523, -11.515, 7.808], [-7.523, -7.452, 7.808], [-7.523, -3.39, 7.808], [-7.523, -15.578, 7.808], [-7.523, 0.673, 7.808], [-9.87, -11.515, 7.808], [-9.87, -7.452, 7.808], [-9.87, -3.39, 7.808], [-2.913, 0.673, 7.808], [-2.913, -3.39, 7.808], [-6.936, -9.49, 7.744], [-6.936, -5.427, 7.744], [-6.936, -1.365, 7.744], [-6.936, -13.553, 7.744], [-6.936, 2.698, 7.744], [-10.457, -9.49, 7.745], [-10.457, -5.427, 7.745], [-3.5, -5.427, 7.745], [-10.457, -13.553, 7.745], [-3.5, -1.364, 7.745], [-12.174, -8.464, 8.351], [-5.218, -8.464, 8.351], [-5.218, -4.402, 8.351], [-12.174, -12.527, 8.351], [-5.218, -0.339, 8.351], [-8.696, -9.418, 8.962], [-8.696, -5.355, 8.962], [-8.696, -1.292, 8.962], [-8.696, -13.481, 8.962], [-1.739, -1.292, 8.962], [-11.001, -10.422, 9.569], [-11.001, -6.359, 9.569], [-4.044, -6.359, 9.569], [-4.044, 1.766, 9.569], [-4.044, -2.297, 9.569], [-6.39, -14.485, 9.569], [-6.39, -10.422, 9.569], [-6.39, -6.36, 9.569], [-6.39, 1.766, 9.569], [-6.39, -2.297, 9.569], [-10.435, -8.391, 9.569], [-10.435, -4.328, 9.569], [-3.478, -4.328, 9.569], [-10.435, -12.454, 9.569], [-3.478, -0.265, 9.569], [-6.956, -8.391, 9.569], [-6.956, -4.328, 9.569], [-6.956, -0.265, 9.569], [-6.956, -12.454, 9.569], [-6.956, 3.798, 9.569], [-8.699, -11.425, 10.171], [-8.697, -7.364, 10.178], [-8.688, -3.302, 10.177], [-1.741, 0.761, 10.171], [-1.732, -3.299, 10.171], [-12.176, -8.325, 10.787], [-5.212, -8.338, 10.783], [-5.214, -4.238, 10.801], [-12.174, -12.366, 10.79], [-5.222, -0.197, 10.794], [-7.529, -9.318, 11.342], [-7.533, -5.262, 11.344], [-7.497, -1.192, 11.375], [-7.524, -13.374, 11.355], [-0.572, -1.182, 11.353], [-9.865, -9.331, 11.35], [-9.871, -5.269, 11.368], [-2.879, -5.257, 11.329], [-9.868, -13.378, 11.342], [-2.921, -1.19, 11.357], [-6.936, -11.362, 11.408], [-6.94, -7.301, 11.433], [-6.925, -3.23, 11.436], [-6.934, -15.41, 11.427], [-6.938, 0.844, 11.427], [-10.465, -11.347, 11.422], [-10.463, -7.307, 11.43], [-3.481, -7.302, 11.418], [-3.51, 0.838, 11.425], [-3.493, -3.224, 11.415], [-12.175, -10.318, 12.169], [-5.198, -10.321, 12.153], [-5.209, -6.272, 12.072], [-5.225, 1.883, 12.118], [-5.212, -2.184, 12.204], [-8.705, -11.436, 12.562], [-8.711, -7.368, 12.576], [-8.681, -3.311, 12.576], [-1.745, 0.797, 12.556], [-1.724, -3.291, 12.563], [-10.953, -8.258, 13.224], [-4.018, -8.26, 13.244], [-3.969, -4.206, 13.206], [-10.978, -12.308, 13.24], [-3.999, -0.084, 13.232], [-10.343, -10.288, 13.073], [-10.381, -6.248, 13.086], [-3.32, -6.25, 13.022], [-3.389, 1.902, 13.045], [-3.416, -2.155, 13.069], [-6.436, -12.309, 13.253], [-6.436, -8.246, 13.228], [-6.452, -4.225, 13.247], [-13.442, -12.278, 13.278], [-6.398, -0.105, 13.265], [-7.032, -10.308, 12.986], [-7.072, -6.252, 13.044], [-6.996, -2.167, 13.097], [-7.087, -14.349, 13.05], [-7.074, 1.9, 13.06], [-8.674, -9.456, 13.832], [-8.749, -5.385, 13.868], [-8.635, -1.288, 13.826], [-8.725, -13.469, 13.842], [-1.765, -1.265, 13.773], [-12.411, -10.095, 15.048], [-13.455, -6.581, 15.355], [-12.238, -14.116, 14.925], [-15.86, -11.565, 15.509], [-14.75, -19.691, 15.442], [-16.723, -15.353, 15.37], [-15.522, -23.77, 15.515], [-19.035, -18.259, 14.806], [-13.489, -11.982, 17.57], [-16.487, -7.48, 15.43], [-13.844, -16.69, 15.844], [-18.028, -13.136, 17.376], [-17.658, -21.161, 15.853], [-19.337, -16.233, 17.663], [-11.105, -7.852, 17.329], [-20.194, -19.475, 17.686], [-14.037, -9.703, 19.886], [-9.689, -9.703, 19.886], [-15.776, -13.766, 19.886], [-11.428, -13.766, 19.886], [-17.515, -17.829, 19.886], [-13.167, -17.829, 19.886], [-19.254, -21.892, 19.886], [-14.907, -21.892, 19.886], [-11.718, -11.058, 21.499], [-14.327, -6.995, 21.499], [-13.457, -15.12, 21.499], [-16.066, -11.058, 21.499], [-15.196, -19.183, 21.499], [-17.805, -15.12, 21.499], [-16.936, -23.246, 21.499], [-19.544, -19.183, 21.499], [-13.747, -12.412, 23.897], [-16.356, -8.349, 23.897], [-15.486, -16.475, 23.897], [-18.095, -12.412, 23.897], [-17.225, -20.538, 23.897], [-19.834, -16.475, 23.897], [-12.008, -8.349, 23.897], [-21.573, -20.538, 23.897], [-14.037, -9.703, 25.51], [-9.689, -9.703, 25.51], [-15.776, -13.766, 25.51], [-11.428, -13.766, 25.51], [-17.515, -17.829, 25.51], [-13.167, -17.829, 25.51], [-19.254, -21.892, 25.51], [-14.907, -21.892, 25.51]]}, "structure_relaxed_by_DFT": {"cell_angstrom": [[-6.957, 4.063, 0.0], [-6.957, -16.251, 0.0], [0.0, 0.0, 31.01]], "elements": ["Ni", "Ni", "Ni", "Ni", "Ni", "Ni", "Ni", "Ni", "Ni", "Ni", "B", "B", "B", "B", "B", "Ni", "Ni", "Ni", "Ni", "Ni", "B", "B", "B", "B", "B", "Ni", "Ni", "Ni", "Ni", "Ni", "Ni", "Ni", "Ni", "Ni", "Ni", "Ni", "Ni", "Ni", "Ni", "Ni", "Ni", "Ni", "Ni", "Ni", "Ni", "B", "B", "B", "B", "B", "B", "B", "B", "B", "B", "Ni", "Ni", "Ni", "Ni", "Ni", "Ni", "Ni", "Ni", "Ni", "Ni", "Ni", "Ni", "Ni", "Ni", "Ni", "Ni", "Ni", "Ni", "Ni", "Ni", "B", "B", "B", "B", "B", "B", "B", "B", "B", "B", "Ni", "Ni", "Ni", "Ni", "Ni", "Ni", "Ni", "Ni", "Ni", "Ni", "Ni", "Ni", "Ni", "Ni", "Ni", "Ni", "Ni", "Ni", "Ni", "Ni", "B", "B", "B", "B", "B", "B", "B", "B", "B", "B", "Ni", "Ni", "Ni", "Ni", "Ni", "Ni", "Ni", "Ni", "Ni", "Ni", "Ni", "Ni", "Ni", "Ni", "Ni", "B", "B", "B", "B", "B", "Ni", "Ni", "Ni", "Ni", "Ni", "B", "B", "B", "B", "B", "Ni", "Ni", "Ni", "Ni", "Ni", "Bi", "Bi", "Bi", "Bi", "Bi", "Bi", "Bi", "Bi", "Bi", "Bi", "Bi", "Bi", "Bi", "Bi", "Bi", "Bi", "Bi", "Bi", "Bi", "Bi", "Bi", "Bi", "Bi", "Bi", "Bi", "Bi", "Bi", "Bi", "Bi", "Bi", "Bi", "Bi", "Bi", "Bi", "Bi", "Bi", "Bi", "Bi", "Bi", "Bi", "Bi", "Bi", "Bi", "Bi", "Bi", "Bi", "Bi", "Bi"], "positions_angstrom": [[-8.696, -11.503, 5.5], [-8.696, -7.44, 5.5], [-8.696, -3.377, 5.5], [-1.74, 0.686, 5.5], [-1.74, -3.377, 5.5], [-10.957, -8.563, 6.013], [-4.0, -8.563, 6.013], [-4.0, -4.5, 6.013], [-10.957, -12.626, 6.013], [-4.0, -0.437, 6.013], [-10.349, -10.548, 6.047], [-10.349, -6.485, 6.047], [-3.392, -6.485, 6.047], [-3.392, 1.641, 6.047], [-3.392, -2.422, 6.047], [-6.436, -12.626, 6.013], [-6.436, -8.563, 6.013], [-6.436, -4.5, 6.013], [-6.436, 3.626, 6.013], [-6.436, -0.437, 6.013], [-7.044, -10.548, 6.047], [-7.044, -6.485, 6.047], [-7.044, -2.422, 6.047], [-7.044, -14.61, 6.047], [-7.044, 1.641, 6.047], [-8.696, -9.461, 6.594], [-8.696, -5.398, 6.594], [-8.696, -1.335, 6.594], [-8.696, -13.524, 6.594], [-1.74, -1.335, 6.594], [-12.175, -10.55, 6.922], [-5.218, -10.55, 6.922], [-5.218, -6.487, 6.922], [-5.218, 1.639, 6.922], [-5.218, -2.424, 6.922], [-7.523, -11.515, 7.808], [-7.523, -7.452, 7.808], [-7.523, -3.39, 7.808], [-7.523, -15.578, 7.808], [-7.523, 0.673, 7.808], [-9.87, -11.515, 7.808], [-9.87, -7.452, 7.808], [-9.87, -3.39, 7.808], [-2.913, 0.673, 7.808], [-2.913, -3.39, 7.808], [-6.936, -9.49, 7.744], [-6.936, -5.427, 7.744], [-6.936, -1.365, 7.744], [-6.936, -13.553, 7.744], [-6.936, 2.698, 7.744], [-10.457, -9.49, 7.745], [-10.457, -5.427, 7.745], [-3.5, -5.427, 7.745], [-10.457, -13.553, 7.745], [-3.5, -1.364, 7.745], [-12.174, -8.464, 8.351], [-5.218, -8.464, 8.351], [-5.218, -4.402, 8.351], [-12.174, -12.527, 8.351], [-5.218, -0.339, 8.351], [-8.696, -9.418, 8.962], [-8.696, -5.355, 8.962], [-8.696, -1.292, 8.962], [-8.696, -13.481, 8.962], [-1.739, -1.292, 8.962], [-11.001, -10.422, 9.569], [-11.001, -6.359, 9.569], [-4.044, -6.359, 9.569], [-4.044, 1.766, 9.569], [-4.044, -2.297, 9.569], [-6.39, -14.485, 9.569], [-6.39, -10.422, 9.569], [-6.39, -6.36, 9.569], [-6.39, 1.766, 9.569], [-6.39, -2.297, 9.569], [-10.435, -8.391, 9.569], [-10.435, -4.328, 9.569], [-3.478, -4.328, 9.569], [-10.435, -12.454, 9.569], [-3.478, -0.265, 9.569], [-6.956, -8.391, 9.569], [-6.956, -4.328, 9.569], [-6.956, -0.265, 9.569], [-6.956, -12.454, 9.569], [-6.956, 3.798, 9.569], [-8.697, -11.434, 10.163], [-8.7, -7.366, 10.172], [-8.696, -3.305, 10.174], [-1.741, 0.76, 10.165], [-1.734, -3.305, 10.17], [-12.172, -8.34, 10.777], [-5.216, -8.346, 10.778], [-5.218, -4.251, 10.79], [-12.173, -12.381, 10.781], [-5.224, -0.208, 10.789], [-7.535, -9.316, 11.318], [-7.538, -5.273, 11.331], [-7.51, -1.196, 11.359], [-7.518, -13.388, 11.356], [-0.57, -1.198, 11.34], [-9.861, -9.339, 11.335], [-9.878, -5.264, 11.374], [-2.89, -5.262, 11.328], [-9.866, -13.382, 11.338], [-2.909, -1.206, 11.336], [-6.942, -11.378, 11.369], [-6.947, -7.3, 11.388], [-6.939, -3.239, 11.386], [-6.939, -15.427, 11.396], [-6.94, 0.834, 11.402], [-10.462, -11.362, 11.386], [-10.454, -7.314, 11.381], [-3.484, -7.311, 11.404], [-3.505, 0.829, 11.382], [-3.488, -3.233, 11.383], [-12.18, -10.323, 12.149], [-5.2, -10.333, 12.129], [-5.207, -6.28, 12.067], [-5.228, 1.878, 12.114], [-5.221, -2.191, 12.165], [-8.706, -11.42, 12.525], [-8.712, -7.347, 12.549], [-8.677, -3.304, 12.552], [-1.746, 0.79, 12.528], [-1.733, -3.286, 12.543], [-10.964, -8.247, 13.171], [-3.996, -8.266, 13.276], [-3.976, -4.198, 13.189], [-10.957, -12.31, 13.236], [-4.024, -0.092, 13.173], [-10.35, -10.288, 13.045], [-10.372, -6.251, 13.062], [-3.314, -6.252, 13.015], [-3.396, 1.891, 13.02], [-3.439, -2.162, 13.042], [-6.449, -12.29, 13.258], [-6.431, -8.262, 13.194], [-6.459, -4.213, 13.215], [-13.426, -12.299, 13.239], [-6.42, -0.11, 13.25], [-7.043, -10.324, 12.933], [-7.073, -6.247, 13.036], [-6.986, -2.167, 13.064], [-7.064, -14.375, 13.048], [-7.066, 1.892, 13.056], [-8.672, -9.445, 13.767], [-8.749, -5.389, 13.879], [-8.631, -1.298, 13.817], [-8.703, -13.481, 13.787], [-1.778, -1.258, 13.716], [-12.349, -10.072, 15.018], [-13.304, -6.355, 15.299], [-12.218, -14.028, 14.955], [-15.926, -11.516, 15.448], [-14.714, -19.648, 15.417], [-16.715, -15.367, 15.359], [-15.539, -23.778, 15.456], [-19.055, -18.281, 14.766], [-13.528, -12.112, 17.323], [-16.379, -7.457, 15.354], [-13.857, -16.601, 15.85], [-18.029, -13.027, 17.282], [-17.528, -21.047, 15.976], [-19.267, -16.148, 17.443], [-11.105, -7.703, 17.291], [-20.148, -19.562, 17.58], [-14.052, -9.723, 19.658], [-9.704, -9.723, 19.658], [-15.791, -13.786, 19.658], [-11.443, -13.786, 19.658], [-17.53, -17.849, 19.658], [-13.182, -17.849, 19.658], [-19.269, -21.912, 19.658], [-14.922, -21.912, 19.658], [-11.733, -11.078, 21.271], [-14.342, -7.015, 21.271], [-13.472, -15.14, 21.271], [-16.081, -11.078, 21.271], [-15.211, -19.203, 21.271], [-17.82, -15.14, 21.271], [-16.95, -23.266, 21.271], [-19.559, -19.203, 21.271], [-13.762, -12.432, 23.669], [-16.371, -8.369, 23.669], [-15.501, -16.495, 23.669], [-18.11, -12.432, 23.669], [-17.24, -20.558, 23.669], [-19.849, -16.495, 23.669], [-12.023, -8.369, 23.669], [-21.588, -20.558, 23.669], [-14.052, -9.723, 25.282], [-9.704, -9.723, 25.282], [-15.791, -13.786, 25.282], [-11.443, -13.786, 25.282], [-17.53, -17.849, 25.282], [-13.182, -17.849, 25.282], [-19.269, -21.912, 25.282], [-14.922, -21.912, 25.282]]}, "work_of_adhesion_is_capped": "The calculated work to part is larger than the metal's own work of cohesion, so the work of adhesion is the latter. The work to part is the interface's, and a margin of under about 0.1 J/m² doesn't settle which would break first.", "notes_on_the_results": {"warnings": ["The first layer's atoms have moved sideways against one another by 0.9 Å in rms, so that layer has turned or rearranged under the rest of the film, and the results are for that structure. In PET-MAD this placing takes 1.30 J/m² to part, against a median of 1.14 for all 16.", "The ceramic's top, from which the height is taken, is at its highest Ni, and 0.24 Å above the bare face's. Of the atoms in its outer 1 Å, 9 of 15 Ni have risen by 0.11 to 0.24 Å and 1 of 10 B has sunk by 0.16 Å. The rest have kept their heights within 0.1 Å.", "Relaxed from where they part, the two sides would give 1.80 J/m². The work to part is less, since a side lies lower when it's relaxed as it was first made.", "In every placing that PET-MAD tried, some atom left its layer, so this interface is not abrupt."]}, "run_times": ["search of a film's placings with PET-MAD (198 atoms): 333 s on 16 vCPUs (AMD EPYC).", "r²SCAN+rVV10 relaxation of a slab (198 atoms): 783 s on 60 vCPUs (Intel Xeon).", "r²SCAN+rVV10 relaxation of a slab, 5 runs (48 to 150 atoms): 96 to 1,253 s each on 16 vCPUs (AMD EPYC, Intel Xeon)."]}